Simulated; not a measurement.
{"formula": "Ca5(BO3)3F", "space_group": "Cm", "property": "barrier to an ion's migration", "of": {"ion": "F", "charge": -1, "mechanism": "vacancy", "path": "the easiest"}, "method": {"name": "a search for hops in the learned potential PET-MAD, which gave no path to be calculated in r²SCAN", "program": "UPET 0.3.1 and ASE 3.30", "known_error": "For halide vacancies in seven simple salts in our tests, plain r²SCAN missed measured barriers by about 0.15 eV on average, and made the fluorides' too low."}, "notes": ["Within one search, any second potential only recalculates the energies, with no atom moved, and its figures aren't given here.", "The remaining notes are on the crystal's structure and ground state.", "The gap in r²SCAN is typically 20 to 30% too narrow, by our tests."], "structure": {"cell": {"a": 8.122, "b": 16.041, "c": 3.534, "beta": 100.77}, "sites": [["Ca", "2a", 0, 0, 0], ["Ca", "4b", 0.112, 0.3824, 0.2933], ["Ca", "4b", 0.235, 0.1783, 0.6357], ["B", "2a", 0.3542, 0, 0.6758], ["B", "4b", 0.4194, 0.304, 0.0495], ["O", "2a", 0.1822, 0, 0.5869], ["O", "4b", 0.0569, 0.1453, 0.06], ["O", "4b", 0.2639, 0.3272, 0.8476], ["O", "4b", 0.4321, 0.2282, 0.2368], ["O", "4b", 0.4413, 0.0742, 0.7212], ["F", "2a", 0.7952, 0, 0.3928]], "relaxed_in": "r²SCAN", "starting_structure": "a measured one from the Crystallography Open Database"}, "values": {"barrier_eV": null}, "ground_state": {"method": "r²SCAN", "program": "dft", "energy_above_hull_meV_per_atom": 4, "magnetic_order": "none"}, "notes_on_the_results": {"notes": ["No barrier is given, since in the learned potential PET-MAD the atoms round the vacancy rearrange too far for it to be followed from site to site. That rests on structures that the potential relaxed and DFT didn't."]}, "run_times": {"this_property": ["The learned potential PET-MAD, relaxations and nudged elastic bands for a vacancy's hops, unfinished (53 atoms): 23 s on 16 vCPUs (Intel Xeon)."]}}